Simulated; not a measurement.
{"material": "amorphous SiO₂/largely crystalline HfO₂ with an oxide layer of 75% Ce and 25% Ac", "family": "dipole layers between amorphous silica and largely crystalline hafnia", "design": {"dopant": "Ac", "codopant": "Ce", "share": 75}, "added_cations_1e14_per_cm2": {"Ac": 1.81, "Ce": 5.44}, "method": "Learned potentials made this structure. NEP89 quenched the two films, and PET-MAD relaxed them, and then, with every mass set to 25 u, melted the middle of the stack at 5000 K, held it at 3200 K for 4.5 ps, cooled it to 1400 K in 9 ps and then to 100 K, and relaxed it. r²SCAN at 500 eV (PAW, Γ point, dipole correction) then relaxed it for up to 12 steps, towards 0.12 eV/Å. Atoms tagged 0 stayed where the potentials put them, and those tagged 2 moved as one body. The undoped stacks' and crystalline oxides' values were calculated beforehand in the DFT code, with the same PAW files. A threshold shift is the vacuum step of a blank, which is the same stack with a layer of HfO₂, less this stack's.", "check_against_measurements": "This method missed its check: for six elements, differences between mean shifts were 0.32 V off, where 0.25 was allowed and predicting no change gives 0.44. That supports a large change's direction, and not its size. The other quantities are unchecked. No measured shift was compared for Ac. No measured shift was compared for Ce.", "limits": "There is no silicon channel, gate metal or fixed charge, and the layer was put at the interface by hand. The potentials have no explicit long-range electrostatics. PET-MAD's energies favour large dipoles more than r²SCAN's do, so it probably exaggerates differences between layers. The slab's free faces can set its gap. The melt's height is fixed by an assumed volume for each oxide, which the added thickness mostly repeats.", "note": "This is one small glass. Its step scatters from glass to glass by 0.6 to 1.2 V, depending on the layer, so only the mean of many is a prediction. A state's shares are as the DFT code divides it among the atoms, and another division would give other shares.", "zero_of_the_shifts": "The blank only adds HfO₂ to HfO₂, which should shift nothing, yet its vacuum step lies 0.26 ± 0.05 V from that of the stack with no layer, for an unknown cause. So the zero of these shifts is unsure by about that much, and those from the blank were mostly more negative than the measured ones.", "threshold_shift_of_all_cells_V": {"mean": -0.595, "standard_error": 0.069, "cells": 121, "mean_from_the_stack_with_no_layer": -0.328}, "r2SCAN": {"vacuum_step_hafnia_less_silica_eV": -0.425, "slab_gap_eV": 1.475, "highest_filled_state_shares": {"O": 0.95, "Si": 0.0, "Hf": 0.05, "Ce": 0.0, "Ac": 0.0}, "lowest_empty_state_shares": {"O": 0.04, "Si": 0.0, "Hf": 0.0, "Ce": 0.96, "Ac": 0.0}, "threshold_shift_V": -0.602, "largest_force_left_eV_per_angstrom": 0.282, "dopants": {"Ac": {"effective_coordination_number": 5.47, "oxygen_bond_angstrom": 2.534, "share_of_its_oxygens_on_Si": 0.33, "share_of_its_oxygens_on_Hf": 0.33}, "Ce": {"effective_coordination_number": 5.23, "oxygen_bond_angstrom": 2.236, "share_of_its_oxygens_on_Si": 0.41, "share_of_its_oxygens_on_Hf": 0.32}}, "Si_O_Si_bridges": 43, "oxygens_on_one_Si": 10, "O_O_bonds": 0}, "structure_from_the_learned_potentials": {"cell_angstrom": [10.5, 10.5, 30.0], "elements": "O Si O Si O O O O O O Si O Si O O O O Si O Si O O O Si O O Si O O O O Si Si Si O O Si O Si O O O O O O O Si Si Si O Si O Si Si O Si O O O O Si O Si Si O O O O O O Si O O Hf O O O O O O O Hf O O Hf O O Hf Hf Hf Hf O O O O O Hf O O O O O Hf O Hf Hf Hf O Hf O Hf Hf O O O Hf O Hf Hf O O O O Hf O O O O O O Hf O O Hf O O Hf O O Hf Hf O O O O O O O Ce Ce O Ac Ac O O O O O Ce O O Ce Ce O Ce O O", "tags": "10001100010110110101101110011001111100011100111000100111100001000000010011211212221112221112221121211221212112211211211221221222211222112112221111111111111111111111111", "positions_angstrom": [[1.201, 2.658, 10.767], [8.499, 0.38, 6.68], [6.005, 5.307, 8.272], [9.253, 5.872, 7.215], [8.355, 4.272, 12.443], [7.133, 3.951, 10.08], [2.183, 1.842, 8.461], [8.112, 10.235, 8.123], [0.698, 2.908, 6.541], [6.593, 9.18, 9.987], [9.8, 2.844, 7.388], [9.65, 5.326, 10.41], [0.931, 1.62, 9.571], [5.594, 0.103, 7.654], [5.162, 4.985, 12.557], [8.899, 2.874, 14.531], [1.512, 9.627, 8.13], [6.948, 10.361, 11.149], [10.091, 1.973, 8.724], [9.131, 6.866, 10.084], [4.492, 3.914, 10.156], [7.318, 10.379, 5.668], [6.589, 1.034, 10.022], [3.99, 4.687, 11.509], [5.008, 8.878, 17.124], [7.854, 5.862, 6.383], [1.434, 7.113, 6.366], [0.094, 9.558, 12.65], [2.718, 8.421, 10.105], [1.994, 0.681, 6.1], [9.397, 4.352, 7.754], [10.012, 9.75, 11.164], [9.453, 4.133, 13.694], [1.622, 2.84, 12.333], [0.328, 7.901, 14.768], [6.102, 10.249, 12.481], [5.011, 2.874, 6.465], [5.503, 6.865, 6.165], [4.252, 7.87, 6.173], [8.547, 10.385, 11.39], [4.135, 8.213, 12.311], [0.516, 0.2, 10.307], [9.069, 6.907, 8.479], [4.816, 9.271, 5.457], [9.818, 8.236, 10.548], [7.702, 6.496, 10.948], [8.163, 4.831, 10.964], [2.5, 8.381, 8.521], [2.096, 2.129, 6.857], [8.59, 2.023, 6.658], [2.95, 7.524, 11.456], [5.71, 4.23, 5.884], [5.738, 3.947, 9.149], [1.014, 8.51, 13.463], [2.283, 9.319, 14.079], [7.978, 2.425, 15.788], [1.595, 7.455, 12.356], [1.685, 7.072, 7.986], [0.053, 6.23, 6.247], [9.991, 10.393, 6.374], [1.025, 9.971, 6.6], [2.907, 3.852, 12.366], [6.66, 10.376, 8.836], [6.28, 5.552, 6.672], [3.852, 8.416, 7.64], [5.303, 1.534, 5.583], [3.381, 3.003, 6.431], [5.571, 2.79, 8.01], [1.128, 8.597, 5.771], [0.403, 3.576, 13.128], [5.718, 0.02, 6.031], [2.946, 6.941, 5.68], [8.413, 0.871, 16.049], [8.29, 9.207, 19.186], [6.475, 9.167, 22.723], [3.089, 2.702, 15.562], [4.671, 7.813, 20.664], [6.472, 3.92, 22.724], [8.365, 3.346, 17.039], [8.225, 3.594, 24.535], [8.224, 8.845, 24.536], [4.722, 5.034, 23.018], [3.955, 6.861, 15.536], [8.3, 7.809, 20.667], [10.054, 1.405, 20.342], [9.973, 9.168, 22.72], [1.231, 1.152, 24.483], [8.223, 10.283, 23.01], [1.28, 3.985, 19.372], [3.007, 1.399, 20.404], [8.058, 4.141, 18.811], [9.976, 1.194, 22.529], [4.725, 1.152, 24.482], [2.971, 3.921, 22.725], [8.405, 2.588, 20.175], [7.091, 8.018, 15.132], [4.725, 10.282, 23.011], [4.766, 0.04, 20.821], [1.222, 3.592, 24.543], [2.869, 5.278, 18.978], [8.235, 9.011, 17.148], [6.474, 6.444, 22.533], [2.973, 7.698, 24.114], [8.163, 5.3, 20.797], [2.973, 2.445, 24.11], [4.635, 4.013, 19.142], [9.974, 2.448, 24.111], [8.055, 6.041, 17.233], [1.201, 9.206, 19.133], [1.219, 8.845, 24.537], [1.224, 5.032, 23.017], [9.96, 6.576, 20.369], [10.03, 5.035, 18.973], [2.976, 1.198, 22.523], [1.274, 0.009, 20.818], [2.957, 6.684, 20.416], [4.719, 3.592, 24.538], [6.493, 6.672, 20.489], [4.744, 9.231, 19.199], [9.977, 3.917, 22.724], [8.216, 1.155, 24.48], [1.204, 5.308, 20.941], [1.23, 6.404, 24.487], [1.222, 10.284, 23.009], [6.478, 8.006, 18.958], [2.978, 6.448, 22.53], [2.972, 9.172, 22.728], [9.973, 6.444, 22.533], [8.225, 6.404, 24.488], [0.21, 2.439, 18.521], [6.522, 1.467, 20.295], [6.472, 1.194, 22.524], [4.725, 8.842, 24.536], [6.474, 7.696, 24.115], [4.69, 2.537, 20.618], [6.319, 5.377, 18.923], [9.974, 7.7, 24.112], [4.695, 5.272, 20.862], [8.203, 0.1, 20.831], [6.472, 2.447, 24.108], [8.226, 5.034, 23.015], [4.724, 6.401, 24.492], [3.006, 0.082, 18.844], [2.912, 2.756, 18.735], [3.324, 6.05, 10.938], [6.166, 5.44, 15.007], [9.99, 10.435, 18.958], [6.345, 2.883, 18.829], [3.02, 8.514, 16.157], [4.716, 3.79, 15.073], [6.501, 0.059, 18.775], [1.458, 1.5, 16.795], [6.199, 7.053, 13.129], [4.77, 4.536, 17.078], [6.378, 2.296, 15.447], [10.031, 7.879, 18.72], [1.218, 7.777, 20.603], [4.552, 10.219, 14.966], [9.215, 7.21, 16.062], [2.218, 1.447, 12.902], [1.366, 9.588, 17.033], [3.886, 0.005, 13.127], [6.705, 10.106, 16.154], [9.44, 5.508, 14.517], [5.894, 6.508, 16.86], [2.984, 8.028, 18.709], [1.271, 2.581, 20.819]]}, "structure_after_r2SCAN": {"cell_angstrom": [10.5, 10.5, 30.0], "elements": "O Si O Si O O O O O O Si O Si O O O O Si O Si O O O Si O O Si O O O O Si Si Si O O Si O Si O O O O O O O Si Si Si O Si O Si Si O Si O O O O Si O Si Si O O O O O O Si O O Hf O O O O O O O Hf O O Hf O O Hf Hf Hf Hf O O O O O Hf O O O O O Hf O Hf Hf Hf O Hf O Hf Hf O O O Hf O Hf Hf O O O O Hf O O O O O O Hf O O Hf O O Hf O O Hf Hf O O O O O O O Ce Ce O Ac Ac O O O O O Ce O O Ce Ce O Ce O O", "tags": "10001100010110110101101110011001111100011100111000100111100001000000010011211212221112221112221121211221212112211211211221221222211222112112221111111111111111111111111", "positions_angstrom": [[1.129, 2.772, 10.648], [8.499, 0.38, 6.68], [6.005, 5.307, 8.272], [9.253, 5.872, 7.215], [8.449, 4.184, 12.34], [7.15, 3.954, 10.047], [2.183, 1.842, 8.461], [8.112, 10.235, 8.123], [0.698, 2.908, 6.541], [6.563, 9.304, 10.088], [9.8, 2.844, 7.388], [9.708, 5.339, 10.367], [0.929, 1.618, 9.561], [5.594, 0.103, 7.654], [5.29, 4.59, 12.657], [8.876, 2.748, 14.346], [1.512, 9.627, 8.13], [7.006, 10.583, 11.14], [10.091, 1.973, 8.724], [9.159, 6.876, 10.083], [4.486, 3.982, 10.146], [7.318, 10.379, 5.668], [6.716, 1.143, 9.906], [4.117, 4.712, 11.561], [5.37, 8.395, 17.017], [7.854, 5.862, 6.383], [1.434, 7.113, 6.366], [0.111, 9.475, 12.715], [2.86, 8.417, 10.067], [1.994, 0.681, 6.1], [9.397, 4.352, 7.754], [10.05, 9.749, 11.217], [9.529, 3.996, 13.582], [1.691, 2.923, 12.155], [0.816, 7.704, 14.72], [6.176, 10.81, 12.463], [5.011, 2.874, 6.465], [5.503, 6.865, 6.165], [4.252, 7.87, 6.173], [8.597, 10.419, 11.422], [4.376, 8.628, 12.298], [0.554, 0.215, 10.362], [9.069, 6.907, 8.479], [4.816, 9.271, 5.457], [9.848, 8.242, 10.563], [7.738, 6.466, 10.93], [8.223, 4.813, 10.9], [2.5, 8.381, 8.521], [2.096, 2.129, 6.857], [8.59, 2.023, 6.658], [3.29, 7.768, 11.488], [5.71, 4.23, 5.884], [5.738, 3.947, 9.149], [1.254, 8.621, 13.482], [2.352, 9.625, 14.151], [8.305, 2.08, 15.694], [1.944, 7.652, 12.365], [1.685, 7.072, 7.986], [0.053, 6.23, 6.247], [9.991, 10.393, 6.374], [1.025, 9.971, 6.6], [2.745, 4.161, 12.174], [6.66, 10.376, 8.836], [6.28, 5.552, 6.672], [3.852, 8.416, 7.64], [5.303, 1.534, 5.583], [3.381, 3.003, 6.431], [5.571, 2.79, 8.01], [1.128, 8.597, 5.771], [0.474, 3.41, 13.099], [5.718, 0.02, 6.031], [2.946, 6.941, 5.68], [8.775, 0.528, 15.764], [8.712, 8.826, 19.063], [6.891, 8.778, 22.568], [3.749, 1.994, 14.982], [5.084, 7.426, 20.531], [6.888, 3.532, 22.569], [8.806, 2.962, 16.933], [8.641, 3.205, 24.38], [8.641, 8.457, 24.381], [5.139, 4.646, 22.863], [4.447, 6.665, 15.052], [8.72, 7.415, 20.528], [10.49, 1.025, 20.177], [10.389, 8.78, 22.565], [1.647, 0.763, 24.328], [8.639, 9.894, 22.855], [1.691, 3.598, 19.222], [3.43, 1.023, 20.266], [8.477, 3.76, 18.7], [10.393, 0.805, 22.374], [5.141, 0.763, 24.327], [3.387, 3.533, 22.57], [8.825, 2.193, 20.016], [7.418, 7.778, 15.02], [5.141, 9.893, 22.856], [5.178, -0.335, 20.67], [1.638, 3.203, 24.388], [3.27, 4.892, 18.834], [8.618, 8.713, 17.022], [6.89, 6.056, 22.378], [3.389, 7.309, 23.959], [8.569, 4.906, 20.636], [3.389, 2.056, 23.955], [5.054, 3.649, 18.995], [10.39, 2.059, 23.956], [8.463, 5.775, 17.094], [1.611, 8.796, 19.018], [1.635, 8.456, 24.382], [1.64, 4.644, 22.862], [10.376, 6.182, 20.223], [10.444, 4.634, 18.828], [3.392, 0.81, 22.368], [1.714, -0.371, 20.657], [3.362, 6.294, 20.276], [5.136, 3.203, 24.383], [6.907, 6.293, 20.348], [5.127, 8.836, 19.071], [10.393, 3.528, 22.569], [8.633, 0.766, 24.325], [1.615, 4.919, 20.784], [1.646, 6.016, 24.332], [1.638, 9.896, 22.854], [6.893, 7.649, 18.835], [3.394, 6.059, 22.375], [3.388, 8.784, 22.573], [10.389, 6.055, 22.378], [8.642, 6.015, 24.333], [0.681, 2.012, 18.376], [6.923, 1.083, 20.144], [6.888, 0.806, 22.369], [5.141, 8.453, 24.381], [6.891, 7.307, 23.96], [5.094, 2.171, 20.464], [6.729, 5.01, 18.757], [10.39, 7.312, 23.957], [5.117, 4.888, 20.698], [8.585, -0.285, 20.662], [6.888, 2.058, 23.953], [8.642, 4.645, 22.86], [5.14, 6.013, 24.337], [3.435, -0.274, 18.672], [3.353, 2.381, 18.543], [3.969, 6.312, 11.225], [6.645, 5.111, 14.937], [10.412, 10.032, 18.835], [6.756, 2.517, 18.689], [3.396, 8.175, 15.914], [5.259, 3.512, 14.933], [6.859, -0.297, 18.592], [2.119, 1.054, 16.737], [6.155, 6.894, 13.151], [5.081, 4.281, 16.903], [6.669, 1.905, 15.573], [10.438, 7.497, 18.581], [1.614, 7.386, 20.485], [4.849, 9.854, 15.043], [9.57, 7.012, 15.894], [2.473, 1.56, 12.516], [1.812, 9.158, 16.935], [4.084, 0.31, 13.327], [7.002, 9.821, 16.088], [9.646, 5.377, 14.38], [6.338, 6.214, 16.779], [3.386, 7.64, 18.606], [1.705, 2.209, 20.675]]}, "run_times": ["melt and quench of 2 cells with the learned potential PET-MAD, 64 runs (167 atoms): 2,176 to 5,663 s each on 4 vCPUs (AMD EPYC, Intel Xeon).", "r²SCAN relaxation, 126 runs (167 atoms): 623 to 8,731 s each on 16 vCPUs (AMD EPYC, Intel Xeon).", "HSE06 single point, 4 runs (167 atoms): 1,169 to 1,828 s each on 16 vCPUs (AMD EPYC, Intel Xeon).", "r²SCAN relaxation, with no result as it passed its time limit: 21,604 s on 16 vCPUs (Intel Xeon)."]}